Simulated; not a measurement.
{"formula": "VSe2O6", "space_group": "P4cc", "property": "refractive index and optical absorption", "method": {"name": "r²SCAN+U by independent particles, moved to HSE06's gap, without excitons, local fields, phonons or spin–orbit coupling", "program": "dft", "known_error": "We have no test on magnets, and in our tests on 54 other crystals with direct gaps over 1.2 eV, it missed the refractive index measured below the gap by 3% on average."}, "notes": ["In a magnet one shift for all transitions is crude, and those within an ion's own shell, which colour many such crystals, are missing.", "The onsets share the error of HSE06's gap. In our tests on seven magnetic oxides of Ti or V, HSE06's gap was 0.9 to 2.2 eV wider than the measured one.", "The remaining notes are on the crystal's structure and ground state.", "A real form can lie above another if it is made at high pressure or temperature. DFT can also misrank two forms, as r²SCAN puts rutile above anatase, and hcp Co above bcc.", "r²SCAN+U can choose the wrong magnetic order, or give one to a crystal that really has none.", "A U can give moments to a compound with one d electron that really has none, as it does the metal SrVO₃, and VO₂, whose ions really pair."], "caution": "The crystal's structure or ground state is in some doubt; see the notes after the results.", "structure": {"cell": {"a": 11.269, "c": 7.845}, "sites": [["V", "2a", 0, 0, 0], ["V", "2b", 0.5, 0.5, 0.2477], ["V", "4c", 0, 0.5, 0.074], ["Se", "8d", 0.1021, 0.2406, 0.1716], ["Se", "8d", 0.2825, 0.3679, 0.5679], ["O", "2a", 0, 0, 0.2921], ["O", "2b", 0.5, 0.5, 0.4562], ["O", "4c", 0, 0.5, 0.2789], ["O", "8d", 0.0926, 0.3512, 0.0296], ["O", "8d", 0.1216, 0.1228, 0.5423], ["O", "8d", 0.1446, 0.4049, 0.5211], ["O", "8d", 0.2546, 0.2548, 0.7335], ["O", "8d", 0.3277, 0.4748, 0.7057]], "relaxed_in": "r²SCAN+U (U = 1 eV on V)", "starting_structure": "a calculated one from the Materials Project"}, "values": {"refractive_index_at_long_wavelengths": 1.96, "electronic_permittivity": 3.84, "refractive_index_at_589_nm": 2.01, "refractive_index_at_589_nm_by_polarisation": {"across c": 2.0, "along c": 2.02}, "birefringence_at_long_wavelengths": 0.028, "birefringence_at_589_nm": 0.027, "abbe_number": 30, "onset_of_direct_absorption_at_1_per_μm_eV": 4.37, "onset_above_band_gap_eV": 1.0, "onset_of_direct_absorption_at_10_per_μm_eV": 5.17, "direct_absorption_at_589_nm_per_μm": 0, "efficiency_of_an_ideal_solar_cell_0.5_μm_thick_by_direct_absorption_percent": 0.5}, "ground_state": {"method": "r²SCAN+U", "program": "dft", "energy_above_hull_meV_per_atom": 15, "magnetic_order": "ferrimagnetic", "kind_of_order_is_decided_in_this_method": false}, "notes_on_the_results": {"notes": ["Every transition is moved up by 1.54 eV, which makes the least direct gap 3.37 eV, as in HSE06. That is also its band gap, to within 0.02 eV.", "The transition across r²SCAN+U's least direct gap, at X, is forbidden or nearly so: its Kane energy 2|p|²/m is under 0.01 eV. The first transition at that point whose mean Kane energy is 1 eV or more lies 2.44 eV higher.", "Direct absorption that is under 1 per μm, but can still matter in a thick piece, begins at the least direct gap of 3.37 eV.", "Some polarisation reaches 1 per μm at 4.21 eV, and at 4.81 eV all of them do, a spread of 0.60 eV. By axis, it is first reached at 4.21 eV across c and 4.81 eV along c. In between, the strongest absorption falls back to 1.1 per μm, at 4.30 eV.", "Up to 10 eV, the mean ε₂, smoothed by 0.1 eV, has a peak of 5.4 at 6.9 eV.", "The remaining notes are on the crystal's structure and ground state.", "The crystal lies 15 meV per atom above another structure of this formula, one built by analogy with a form of MnSe₂O₆, in space group P2_1/c.", "The magnetic order is undecided, since the lowest states are too close to rank with confidence.", "The gap depends on the order: in r²SCAN+U and on the same k-points, another state, with opposed spins and no net moment, has a gap that is 0.20 eV wider."]}, "run_times": {"this_property": ["HSE06 single point with band energies (72 atoms, 8 k-points, bands at 1 k-point, spin-polarised): 2.3 min on 32 vCPUs (AMD EPYC).", "r²SCAN+U single point with independent-particle optics (72 atoms, 54 k-points, 579 bands, k·p interpolation between the k-points, spin-polarised): 8.2 min on 16 vCPUs (AMD EPYC).", "r²SCAN+U single point with independent-particle optics (72 atoms, 54 k-points, 1 k-point for the optics, 141 empty bands, spin-polarised): 8.8 min on 16 vCPUs (AMD EPYC).", "Together these used 5.8 vCPU-hours."]}}